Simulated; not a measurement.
{"formula": "Ba12P6N", "space_group": "R-3", "property": "plasma frequency and Fermi velocity", "method": {"name": "r²SCAN+rVV10", "program": "The DFT code and BoltzTraP2 26.3.1", "known_error": "In our tests on 28 metals, its plasma frequencies missed the measured ones by 13% in the median and were mostly too high, most of all in the magnets Fe and FeSn, at 1.7 and 2.6 times the measured."}, "notes": ["BoltzTraP2 interpolated the bands from 426 irreducible k-points. The sums over the Fermi surface are at 300 K, without spin–orbit coupling. The plasma frequency is Drude's, unscreened. All electrons are taken to have one mean free path λ, which isn't calculated. Correlations that make electrons heavier are left out.", "These are the figures of the magnetic order that is given, and can change much with that order."], "caution": "The crystal's structure or ground state is in some doubt; see the notes after the results.", "values": {"plasma_frequency_eV": 1.02, "rms_fermi_velocity_1e5_m_per_s": 1.94, "resistivity_times_mean_free_path_1e-16_ohm_m2": 99.9, "lowest_plasma_frequency_eV": 0.98, "highest_plasma_frequency_eV": 1.09, "resistivity_times_mean_free_path_along_best_axis_1e-16_ohm_m2": 83.8, "resistivity_times_mean_free_path_along_worst_axis_1e-16_ohm_m2": 110, "spin_polarisation_of_current_percent": 68}, "structure": {"cell": {"a": 13.687, "c": 13.222}, "sites": [["Ba", "18f", 0.0366, 0.2186, 0.4048], ["Ba", "18f", 0.0478, 0.1973, 0.8928], ["P", "18f", 0.054, 0.2695, 0.6567], ["N", "3a", 0, 0, 0]], "relaxed_in": "r²SCAN+rVV10", "starting_structure": "a calculated one from the Alexandria database"}, "ground_state": {"method": "r²SCAN+rVV10", "program": "dft", "energy_above_hull_meV_per_atom": 69, "magnetic_order": "ferromagnetic", "kind_of_order_is_decided_in_this_method": false}, "notes_on_the_results": {"notes": ["The plasma frequency is 0.98 eV in the ab plane and 1.09 along c, with a root mean square of 1.02.", "The resistivity times λ is 110 × 10⁻¹⁶ Ω m² in the ab plane and 83.8 along c, with a harmonic mean of 99.9.", "The mean plasma frequency is 0.93 eV for the majority spin and 0.41 eV for the minority spin, which add in squares. In these sums the two spins have 0.37 and 0.03 states per eV and atom, with root-mean-square velocities of 1.85 and 2.78 × 10⁵ m/s. With one relaxation time, the current's spin polarisation is 68%, in favour of the majority spin.", "The remaining notes are on the crystal's structure and ground state.", "The magnetic order is undecided, since the lowest states are too close to rank with confidence. DFT often gives a metal weak moments that the real one lacks, so this one's may not be real."]}, "run_times": {"this_property": ["r²SCAN+rVV10 single point with band energies, 7 runs (19 atoms, 162 k-points, spin-polarised): from 55 s (bands at 23 k-points) to 6.5 min (bands at 320 k-points) on 16 vCPUs, summing to 23 min.", "BoltzTraP2, band interpolation and Boltzmann transport, 4 runs (19 atoms, 13 bands): from 2 s (56 irreducible k-points) to 4 s (23 irreducible k-points) on 4 vCPUs (Intel Xeon), summing to 12 s.", "Together these used 6.1 vCPU-hours."]}}